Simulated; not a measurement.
{"material": "amorphous SiO₂/largely crystalline HfO₂ with an oxide layer of 75% Li and 25% Sc", "family": "dipole layers between amorphous silica and largely crystalline hafnia", "design": {"dopant": "Li", "codopant": "Sc", "share": 25}, "added_cations_1e14_per_cm2": {"Li": 5.44, "Sc": 1.81}, "method": "Learned potentials made this structure. NEP89 quenched the two films, and PET-MAD relaxed them, and then, with every mass set to 25 u, melted the middle of the stack at 5000 K, held it at 3200 K for 4.5 ps, cooled it to 1400 K in 9 ps and then to 100 K, and relaxed it. r²SCAN at 500 eV (PAW, Γ point, dipole correction) then relaxed it for up to 12 steps, towards 0.12 eV/Å. Atoms tagged 0 stayed where the potentials put them, and those tagged 2 moved as one body. The undoped stacks' and crystalline oxides' values were calculated beforehand in the DFT code, with the same PAW files. A threshold shift is the vacuum step of a blank, which is the same stack with a layer of HfO₂, less this stack's.", "check_against_measurements": "This method missed its check: for six elements, differences between mean shifts were 0.32 V off, where 0.25 was allowed and predicting no change gives 0.44. That supports a large change's direction, and not its size. The other quantities are unchecked. No measured shift was compared for Li. Measured with Sc alone, in other stacks: −0.05 V for a whole film of its oxide, with fixed charge taken out (Adachi et al., ECS Transactions 11(4), 157, 2007).", "limits": "There is no silicon channel, gate metal or fixed charge, and the layer was put at the interface by hand. The potentials have no explicit long-range electrostatics. PET-MAD's energies favour large dipoles more than r²SCAN's do, so it probably exaggerates differences between layers. The slab's free faces can set its gap. The melt's height is fixed by an assumed volume for each oxide, which the added thickness mostly repeats.", "note": "This is one small glass. Its step scatters from glass to glass by 0.6 to 1.2 V, depending on the layer, so only the mean of many is a prediction. A state's shares are as the DFT code divides it among the atoms, and another division would give other shares.", "zero_of_the_shifts": "The blank only adds HfO₂ to HfO₂, which should shift nothing, yet its vacuum step lies 0.26 ± 0.05 V from that of the stack with no layer, for an unknown cause. So the zero of these shifts is unsure by about that much, and those from the blank were mostly more negative than the measured ones.", "threshold_shift_of_all_cells_V": {"mean": -0.676, "standard_error": 0.066, "cells": 127, "mean_from_the_stack_with_no_layer": -0.414}, "r2SCAN": {"vacuum_step_hafnia_less_silica_eV": -0.024, "slab_gap_eV": 3.979, "highest_filled_state_shares": {"O": 0.95, "Si": 0.0, "Hf": 0.05, "Li": 0.0, "Sc": 0.0}, "lowest_empty_state_shares": {"O": 0.59, "Si": 0.39, "Hf": 0.01, "Li": 0.01, "Sc": 0.0}, "threshold_shift_V": -1.594, "largest_force_left_eV_per_angstrom": 0.108, "dopants": {"Li": {"effective_coordination_number": 2.83, "oxygen_bond_angstrom": 1.958, "share_of_its_oxygens_on_Si": 0.62, "share_of_its_oxygens_on_Hf": 0.56}, "Sc": {"effective_coordination_number": 4.97, "oxygen_bond_angstrom": 2.07, "share_of_its_oxygens_on_Si": 0.2, "share_of_its_oxygens_on_Hf": 0.8}}, "Si_O_Si_bridges": 44, "oxygens_on_one_Si": 9, "O_O_bonds": 0}, "structure_from_the_learned_potentials": {"cell_angstrom": [10.5, 10.5, 28.0], "elements": "O O O O O O Si Si O Si Si O Si Si O O O Si O O O O O Si O Si O O O O O O Si O O Si Si Si O Si O O O O Si O O O Si O O Si Si Si O Si O O O Si O Si O O O Si O O O Si O O O Hf O Hf O O Hf O O O O O Hf Hf O O O O O O Hf O Hf O O O O Hf O O O O O O Hf Hf Hf Hf O O Hf O O O Hf Hf O O O Hf O O O Hf Hf Hf O Hf O O O Hf Hf O O Hf O O O O O Hf O O Li Sc Li Li Li O Sc O O Li O Li", "tags": "01001011010111000000111110000110010111011001010100001110001000111111111121122112221212221211211211112221111212112222212221212222212112111211211111111111111111", "positions_angstrom": [[6.141, 8.973, 7.46], [0.088, 3.301, 12.196], [9.391, 1.949, 9.22], [10.166, 5.298, 6.414], [1.051, 7.941, 10.102], [6.963, 2.756, 8.573], [8.336, 3.204, 9.326], [0.994, 9.276, 13.349], [1.742, 6.793, 5.642], [4.811, 8.963, 10.601], [8.683, 5.002, 7.02], [8.574, 0.411, 11.257], [9.999, 3.264, 13.692], [3.883, 9.68, 13.281], [5.403, 3.307, 6.615], [3.148, 7.397, 7.819], [1.824, 9.548, 8.143], [3.17, 6.574, 6.414], [3.683, 3.306, 8.593], [4.172, 9.455, 9.21], [6.121, 9.766, 11.087], [8.404, 2.926, 13.401], [9.184, 7.268, 11.1], [3.632, 3.484, 10.272], [4.913, 7.374, 10.412], [0.199, 6.823, 6.165], [8.494, 9.266, 6.736], [4.538, 7.1, 5.686], [6.724, 8.22, 5.165], [4.195, 2.385, 11.344], [2.085, 4.664, 13.139], [7.877, 6.436, 6.799], [0.592, 8.653, 8.73], [2.06, 3.566, 10.584], [10.077, 9.801, 9.214], [9.018, 0.42, 9.686], [0.293, 7.163, 11.318], [7.139, 0.13, 12.031], [7.638, 0.006, 8.975], [7.815, 6.593, 11.642], [7.624, 10.083, 13.46], [3.407, 5.007, 6.666], [8.854, 4.558, 8.594], [0.664, 5.629, 11.141], [5.357, 8.448, 6.104], [8.158, 5.309, 12.661], [4.016, 9.436, 6.446], [4.678, 2.81, 14.388], [8.147, 7.855, 5.954], [7.968, 3.675, 6.335], [6.979, 1.038, 6.627], [7.304, 10.127, 7.448], [4.978, 2.27, 12.832], [5.393, 5.89, 10.015], [5.943, 3.871, 12.682], [4.506, 4.257, 7.582], [0.11, 7.644, 7.567], [5.345, 5.358, 8.495], [6.965, 7.612, 12.469], [3.329, 9.028, 7.894], [9.567, 7.525, 5.186], [6.842, 2.643, 6.963], [7.964, 3.408, 10.856], [0.855, 10.296, 12.139], [3.634, 9.297, 11.683], [7.503, 3.798, 12.33], [4.346, 4.886, 10.72], [4.218, 0.74, 13.381], [6.952, 5.884, 10.456], [1.299, 4.306, 11.799], [4.985, 8.705, 13.903], [6.424, 1.53, 12.419], [10.309, 3.483, 22.833], [5.628, 9.107, 17.771], [10.238, 0.128, 19.251], [10.307, 10.173, 21.308], [5.058, 9.055, 21.02], [6.908, 5.03, 19.18], [5.039, 6.053, 18.612], [5.057, 6.333, 20.821], [5.058, 3.803, 21.011], [6.805, 3.484, 22.83], [0.004, 1.994, 14.49], [8.557, 9.058, 21.015], [7.253, 3.785, 17.539], [6.807, 4.922, 21.301], [10.31, 6.289, 22.773], [10.305, 1.04, 22.785], [6.622, 2.275, 18.7], [1.556, 9.053, 21.016], [1.222, 7.353, 15.741], [3.301, 5.1, 19.16], [1.556, 7.581, 22.405], [3.023, 2.434, 18.702], [10.325, 8.711, 16.349], [8.558, 3.808, 21.019], [6.44, 6.322, 14.729], [6.744, 10.229, 19.124], [1.169, 10.263, 16.948], [8.396, 0.818, 18.588], [5.065, 1.082, 20.824], [8.557, 6.336, 20.818], [3.304, 8.729, 22.835], [6.735, 7.47, 18.54], [6.578, 9.102, 16.153], [10.425, 9.675, 14.487], [1.738, 5.606, 14.942], [1.557, 2.334, 22.409], [8.594, 6.54, 18.747], [5.057, 7.582, 22.408], [8.498, 5.416, 17.054], [1.808, 4.575, 16.58], [10.31, 4.92, 21.302], [3.308, 6.287, 22.777], [1.562, 6.33, 20.819], [10.306, 8.73, 22.832], [3.307, 10.167, 21.307], [7.019, 8.399, 14.403], [6.807, 6.29, 22.776], [6.808, 8.731, 22.833], [8.558, 1.088, 20.824], [4.75, 1.49, 18.791], [1.559, 3.801, 21.015], [8.797, 7.545, 15.153], [3.309, 3.481, 22.832], [3.308, 4.919, 21.302], [8.556, 7.586, 22.403], [5.059, 2.336, 22.406], [3.31, 1.039, 22.776], [1.584, 4.115, 18.447], [1.553, 1.081, 20.827], [5.323, 4.63, 17.163], [4.864, 0.504, 17.091], [6.808, 10.174, 21.309], [8.302, 5.596, 15.073], [3.435, 10.344, 19.201], [9.755, 7.889, 18.06], [8.558, 2.335, 22.41], [0.73, 2.321, 17.835], [9.001, 10.353, 16.882], [6.812, 1.041, 22.784], [10.132, 4.683, 14.51], [8.701, 2.349, 17.26], [1.627, 0.719, 18.684], [7.14, 3.86, 15.488], [0.775, 7.712, 12.77], [9.84, 0.548, 13.015], [10.322, 1.308, 16.314], [3.187, 7.743, 16.005], [7.251, 2.106, 14.685], [4.788, 6.868, 13.578], [10.353, 4.995, 19.144], [5.189, 4.649, 15.122], [2.497, 9.302, 14.035], [4.273, 7.619, 17.623], [4.223, 1.235, 15.383], [3.673, 6.021, 14.886], [2.094, 10.275, 10.859]]}, "structure_after_r2SCAN": {"cell_angstrom": [10.5, 10.5, 28.0], "elements": "O O O O O O Si Si O Si Si O Si Si O O O Si O O O O O Si O Si O O O O O O Si O O Si Si Si O Si O O O O Si O O O Si O O Si Si Si O Si O O O Si O Si O O O Si O O O Si O O O Hf O Hf O O Hf O O O O O Hf Hf O O O O O O Hf O Hf O O O O Hf O O O O O O Hf Hf Hf Hf O O Hf O O O Hf Hf O O O Hf O O O Hf Hf Hf O Hf O O O Hf Hf O O Hf O O O O O Hf O O Li Sc Li Li Li O Sc O O Li O Li", "tags": "01001011010111000000111110000110010111011001010100001110001000111111111121122112221212221211211211112221111212112222212221212222212112111211211111111111111111", "positions_angstrom": [[6.141, 8.973, 7.46], [0.095, 3.116, 12.178], [9.391, 1.949, 9.22], [10.166, 5.298, 6.414], [1.011, 7.849, 10.063], [6.963, 2.756, 8.573], [8.335, 3.197, 9.325], [0.975, 9.06, 13.35], [1.742, 6.793, 5.642], [4.805, 8.884, 10.582], [8.683, 5.002, 7.02], [8.557, 0.327, 11.271], [9.975, 3.023, 13.663], [3.868, 9.477, 13.274], [5.403, 3.307, 6.615], [3.148, 7.397, 7.819], [1.824, 9.548, 8.143], [3.17, 6.574, 6.414], [3.683, 3.306, 8.593], [4.172, 9.455, 9.21], [6.132, 9.65, 11.073], [8.378, 2.772, 13.346], [9.159, 7.162, 11.086], [3.631, 3.416, 10.277], [4.924, 7.314, 10.332], [0.199, 6.823, 6.165], [8.494, 9.266, 6.736], [4.538, 7.1, 5.686], [6.724, 8.22, 5.165], [4.189, 2.278, 11.319], [2.052, 4.553, 13.092], [7.877, 6.436, 6.799], [0.592, 8.653, 8.73], [2.059, 3.468, 10.566], [10.077, 9.801, 9.214], [9.014, 0.414, 9.705], [0.27, 7.026, 11.269], [7.134, -0.013, 12.051], [7.638, 0.006, 8.975], [7.811, 6.469, 11.652], [7.613, 9.913, 13.479], [3.407, 5.007, 6.666], [8.854, 4.558, 8.594], [0.586, 5.475, 11.077], [5.357, 8.448, 6.104], [8.153, 5.176, 12.656], [4.016, 9.436, 6.446], [4.608, 2.594, 14.368], [8.147, 7.855, 5.954], [7.968, 3.675, 6.335], [6.979, 1.038, 6.627], [7.304, 10.127, 7.448], [4.942, 2.097, 12.816], [5.395, 5.82, 10.029], [5.919, 3.713, 12.706], [4.506, 4.257, 7.582], [0.11, 7.644, 7.567], [5.345, 5.358, 8.495], [6.939, 7.474, 12.467], [3.329, 9.028, 7.894], [9.567, 7.525, 5.186], [6.842, 2.643, 6.963], [7.926, 3.327, 10.846], [0.808, 10.116, 12.173], [3.617, 9.135, 11.666], [7.474, 3.682, 12.328], [4.351, 4.812, 10.734], [4.198, 0.542, 13.325], [6.946, 5.774, 10.461], [1.252, 4.178, 11.77], [4.975, 8.513, 13.895], [6.4, 1.374, 12.44], [10.262, 3.016, 22.824], [5.546, 8.693, 17.82], [10.191, -0.286, 19.23], [10.261, 9.707, 21.299], [5.011, 8.588, 21.012], [6.875, 4.594, 19.17], [4.989, 5.634, 18.627], [5.01, 5.866, 20.812], [5.012, 3.337, 21.002], [6.759, 3.017, 22.822], [-0.1, 1.722, 14.457], [8.511, 8.592, 21.006], [7.216, 3.402, 17.512], [6.761, 4.455, 21.292], [10.263, 5.823, 22.764], [10.259, 0.573, 22.776], [6.57, 1.864, 18.642], [1.51, 8.587, 21.007], [1.193, 7.032, 15.73], [3.267, 4.657, 19.156], [1.51, 7.114, 22.396], [2.99, 2.016, 18.72], [10.274, 8.366, 16.354], [8.512, 3.342, 21.01], [6.422, 6.077, 14.706], [6.703, 9.82, 19.116], [1.116, 9.889, 16.927], [8.347, 0.432, 18.581], [5.018, 0.616, 20.815], [8.511, 5.869, 20.81], [3.258, 8.263, 22.826], [6.683, 7.058, 18.557], [6.489, 8.69, 16.195], [10.393, 9.392, 14.497], [1.715, 5.291, 14.987], [1.511, 1.868, 22.401], [8.547, 6.144, 18.76], [5.01, 7.116, 22.399], [8.442, 5.065, 17.049], [1.774, 4.204, 16.59], [10.263, 4.453, 21.293], [3.261, 5.82, 22.768], [1.515, 5.864, 20.81], [10.259, 8.264, 22.823], [3.261, 9.701, 21.298], [7.018, 8.169, 14.417], [6.76, 5.823, 22.767], [6.761, 8.265, 22.825], [8.512, 0.621, 20.815], [4.705, 1.073, 18.794], [1.513, 3.334, 21.006], [8.768, 7.27, 15.132], [3.262, 3.014, 22.823], [3.262, 4.453, 21.293], [8.51, 7.119, 22.394], [5.012, 1.869, 22.397], [3.263, 0.572, 22.767], [1.544, 3.705, 18.452], [1.507, 0.614, 20.818], [5.294, 4.261, 17.144], [4.806, 0.108, 17.079], [6.761, 9.707, 21.3], [8.272, 5.319, 15.091], [3.403, 9.904, 19.182], [9.707, 7.476, 18.03], [8.511, 1.869, 22.401], [0.716, 1.914, 17.819], [8.952, 9.994, 16.861], [6.765, 0.574, 22.775], [10.113, 4.423, 14.51], [8.689, 1.989, 17.276], [1.585, 0.302, 18.674], [7.119, 3.561, 15.451], [0.779, 7.525, 12.72], [9.767, 0.257, 13.111], [10.266, 0.963, 16.298], [3.136, 7.398, 16.087], [7.206, 1.883, 14.551], [4.73, 6.661, 13.676], [10.298, 4.559, 19.134], [5.18, 4.402, 15.12], [2.482, 9.097, 14.019], [4.198, 7.208, 17.689], [4.244, 0.965, 15.395], [3.646, 5.749, 14.948], [2.105, 10.212, 10.962]]}, "run_times": ["melt and quench of 2 cells with the learned potential PET-MAD, 64 runs (158 atoms): 2,094 to 6,253 s each on 4 vCPUs (AMD EPYC, Intel Xeon).", "r²SCAN relaxation, 127 runs (158 atoms): 86 to 1,004 s each on 16 vCPUs (AMD EPYC, Intel Xeon).", "HSE06 single point, 4 runs (158 atoms): 359 to 595 s each on 16 vCPUs (AMD EPYC, Intel Xeon)."]}